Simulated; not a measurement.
{"material": "amorphous SiO₂/largely crystalline HfO₂ with an oxide layer of P", "family": "dipole layers between amorphous silica and largely crystalline hafnia", "design": {"dopant": "P", "codopant": null, "share": 50}, "added_cations_1e14_per_cm2": {"P": 7.26}, "method": "Learned potentials made this structure. NEP89 quenched the two films, and PET-MAD relaxed them, and then, with every mass set to 25 u, melted the middle of the stack at 5000 K, held it at 3200 K for 4.5 ps, cooled it to 1400 K in 9 ps and then to 100 K, and relaxed it. r²SCAN at 500 eV (PAW, Γ point, dipole correction) then relaxed it for up to 12 steps, towards 0.12 eV/Å. Atoms tagged 0 stayed where the potentials put them, and those tagged 2 moved as one body. The undoped stacks' and crystalline oxides' values were calculated beforehand in the DFT code, with the same PAW files. A threshold shift is the vacuum step of a blank, which is the same stack with a layer of HfO₂, less this stack's. In trials with P alone, no chain of bonds joined the silica to the hafnia in 3 of 16 cells. The shift of such a cell is that of two separate faces with the oxide between them, and not of a bonded gate stack.", "check_against_measurements": "This method missed its check: for six elements, differences between mean shifts were 0.32 V off, where 0.25 was allowed and predicting no change gives 0.44. That supports a large change's direction, and not its size. The other quantities are unchecked. No measured shift was compared for P.", "limits": "There is no silicon channel, gate metal or fixed charge, and the layer was put at the interface by hand. The potentials have no explicit long-range electrostatics. PET-MAD's energies favour large dipoles more than r²SCAN's do, so it probably exaggerates differences between layers. The slab's free faces can set its gap. The melt's height is fixed by an assumed volume for each oxide, which the added thickness mostly repeats.", "note": "This is one small glass. Its step scatters from glass to glass by 0.6 to 1.2 V, depending on the layer, so only the mean of many is a prediction. A state's shares are as the DFT code divides it among the atoms, and another division would give other shares.", "zero_of_the_shifts": "The blank only adds HfO₂ to HfO₂, which should shift nothing, yet its vacuum step lies 0.26 ± 0.05 V from that of the stack with no layer, for an unknown cause. So the zero of these shifts is unsure by about that much, and those from the blank were mostly more negative than the measured ones.", "threshold_shift_of_all_cells_V": {"mean": -0.386, "standard_error": 0.126, "cells": 123, "mean_from_the_stack_with_no_layer": -0.117}, "r2SCAN": {"vacuum_step_hafnia_less_silica_eV": -0.789, "slab_gap_eV": 4.256, "highest_filled_state_shares": {"Si": 0.0, "O": 0.94, "Hf": 0.01, "P": 0.05}, "lowest_empty_state_shares": {"Si": 0.0, "O": 0.38, "Hf": 0.62, "P": 0.0}, "threshold_shift_V": -0.607, "largest_force_left_eV_per_angstrom": 0.089, "dopants": {"P": {"effective_coordination_number": 3.86, "oxygen_bond_angstrom": 1.533, "share_of_its_oxygens_on_Si": 0.14, "share_of_its_oxygens_on_Hf": 0.69}}, "Si_O_Si_bridges": 46, "oxygens_on_one_Si": 5, "O_O_bonds": 0}, "structure_from_the_learned_potentials": {"cell_angstrom": [10.5, 10.5, 30.0], "elements": "Si O O Si O O O O O O O O O O Si O O O O Si O Si O Si O O O Si O O Si O Si Si O O O O O Si O O Si Si Si Si Si O O O O O O Si Si O O O Si Si Si Si O O O O O O Si Si O O O O Hf O O Hf Hf O O Hf O O O O O Hf Hf O O Hf Hf O O Hf O O O O O Hf O O O Hf Hf Hf O O Hf O O O Hf O O O O O O O O Hf O Hf Hf Hf Hf O O O O O O O O Hf Hf Hf Hf O O O O O P O P P P O O O O O O O O O O O O O P P O O O P P O", "tags": "1001111100110100100000001010110110011001000101000001100100111100111110012212212222211111122211212111212122211212122211221122112121112212122211111111111111111111111111111111", "positions_angstrom": [[5.776, 5.218, 9.683], [6.033, 1.217, 6.159], [3.886, 8.082, 8.475], [3.47, 4.848, 11.621], [1.23, 1.382, 11.766], [0.232, 6.794, 11.887], [10.278, 0.317, 9.713], [7.104, 4.36, 9.853], [4.447, 2.524, 7.886], [1.002, 2.716, 5.122], [2.952, 3.403, 12.157], [7.523, 1.978, 10.863], [8.086, 0.843, 7.845], [1.435, 7.677, 9.601], [3.244, 1.565, 8.415], [6.092, 9.52, 7.691], [2.212, 5.484, 10.825], [9.304, 9.105, 7.894], [6.905, 5.936, 5.888], [1.547, 9.244, 5.726], [5.449, 5.414, 8.138], [9.769, 4.477, 8.355], [0.288, 3.91, 7.255], [2.596, 6.413, 5.849], [6.425, 0.012, 12.227], [10.462, 9.365, 5.447], [7.885, 9.983, 10.069], [6.982, 0.121, 6.861], [4.057, 5.946, 12.643], [4.575, 4.534, 10.477], [2.14, 1.703, 5.737], [8.115, 7.401, 11.79], [4.066, 7.545, 13.192], [4.805, 9.402, 8.662], [7.857, 9.764, 5.793], [9.199, 3.204, 9.156], [2.368, 7.547, 13.233], [8.753, 5.523, 7.665], [1.642, 5.239, 5.251], [2.732, 1.956, 11.448], [5.622, 3.816, 5.986], [9.032, 7.354, 5.83], [8.516, 5.862, 6.101], [7.728, 0.452, 11.381], [4.952, 2.414, 6.335], [0.131, 0.269, 11.333], [9.152, 8.893, 6.259], [4.192, 6.049, 5.83], [2.104, 0.169, 5.185], [2.278, 7.878, 5.144], [9.487, 4.816, 5.24], [2.75, 2.083, 9.834], [0.808, 9.354, 11.791], [5.515, 5.344, 6.502], [2.284, 7.912, 8.226], [5.094, 9.596, 10.237], [2.138, 6.531, 7.404], [2.01, 1.713, 7.373], [8.932, 10.347, 8.878], [0.976, 8.085, 12.749], [0.958, 6.329, 10.375], [8.214, 3.358, 10.445], [3.814, 0.082, 8.253], [1.738, 9.137, 7.33], [10.443, 5.453, 9.514], [9.197, 0.419, 12.108], [6.055, 6.734, 10.363], [3.972, 0.996, 11.815], [4.886, 10.16, 11.755], [0.465, 4.179, 5.665], [3.65, 2.209, 5.388], [4.381, 7.594, 14.883], [7.236, 10.066, 24.811], [1.988, 3.055, 24.829], [7.53, 1.309, 20.708], [1.988, 10.06, 24.816], [4.431, 6.552, 24.878], [1.858, 8.132, 20.67], [5.86, 3.055, 23.337], [9.675, 3.059, 24.875], [7.235, 3.063, 24.805], [0.615, 10.061, 23.345], [9.677, 6.562, 24.868], [9.011, 0.294, 19.982], [6.625, 2.03, 18.952], [6.17, 10.384, 20.939], [8.508, 5.466, 14.58], [4.693, 2.82, 19.461], [4.694, 6.623, 19.378], [1.988, 6.562, 24.827], [4.431, 3.05, 24.872], [0.617, 3.062, 23.354], [1.614, 4.764, 20.756], [9.102, 0.761, 17.097], [10.0, 4.81, 23.059], [8.898, 5.655, 12.647], [2.024, 8.308, 22.865], [1.216, 10.059, 21.221], [5.777, 2.096, 16.281], [3.839, 0.998, 20.091], [7.272, 8.31, 22.86], [10.071, 9.876, 18.575], [9.999, 8.311, 23.053], [0.778, 6.557, 21.317], [2.027, 4.813, 22.872], [8.53, 8.31, 24.442], [3.28, 1.303, 24.45], [7.555, 2.354, 17.085], [2.85, 6.154, 19.883], [7.274, 4.818, 22.856], [1.872, 1.361, 20.608], [4.431, 10.053, 24.875], [6.437, 8.163, 16.335], [9.677, 10.06, 24.868], [8.527, 1.31, 24.439], [7.271, 1.311, 22.853], [1.244, 0.75, 18.698], [5.831, 6.447, 21.114], [9.999, 1.314, 23.055], [4.744, 1.304, 23.054], [8.426, 8.616, 17.893], [3.834, 8.461, 20.104], [4.749, 4.806, 23.062], [3.28, 8.302, 24.451], [3.718, 9.978, 17.709], [4.902, 9.95, 19.322], [8.527, 4.81, 24.442], [2.482, 0.695, 16.87], [5.862, 10.056, 23.342], [0.761, 2.918, 21.275], [3.744, 2.388, 17.654], [0.63, 8.397, 19.217], [2.024, 1.315, 22.865], [4.748, 8.304, 23.06], [5.438, 4.708, 19.253], [7.237, 6.562, 24.821], [8.861, 2.35, 15.346], [0.618, 6.561, 23.35], [5.866, 6.556, 23.348], [3.283, 4.804, 24.455], [6.902, 4.801, 20.761], [0.748, 1.805, 16.2], [6.474, 10.221, 17.817], [3.015, 3.369, 20.306], [4.263, 4.128, 15.832], [8.254, 5.36, 19.363], [0.503, 9.457, 15.237], [4.655, 6.646, 17.222], [9.862, 1.354, 15.859], [9.206, 4.133, 19.361], [7.195, 4.739, 15.116], [6.719, 3.711, 14.199], [4.039, 9.11, 12.627], [0.137, 8.37, 14.161], [9.066, 3.206, 18.184], [1.925, 9.964, 15.171], [6.922, 5.424, 12.294], [3.504, 1.669, 15.396], [10.002, 0.141, 14.816], [6.135, 8.103, 18.851], [7.387, 4.34, 16.581], [5.982, 3.012, 21.21], [6.193, 6.018, 15.194], [8.617, 3.365, 20.62], [5.337, 7.047, 15.949], [4.357, 2.707, 16.152], [0.191, 9.064, 16.646], [5.819, 7.641, 12.754], [0.136, 4.626, 19.405], [6.958, 8.788, 17.725], [6.671, 6.852, 11.799], [9.093, 4.014, 11.647]]}, "structure_after_r2SCAN": {"cell_angstrom": [10.5, 10.5, 30.0], "elements": "Si O O Si O O O O O O O O O O Si O O O O Si O Si O Si O O O Si O O Si O Si Si O O O O O Si O O Si Si Si Si Si O O O O O O Si Si O O O Si Si Si Si O O O O O O Si Si O O O O Hf O O Hf Hf O O Hf O O O O O Hf Hf O O Hf Hf O O Hf O O O O O Hf O O O Hf Hf Hf O O Hf O O O Hf O O O O O O O O Hf O Hf Hf Hf Hf O O O O O O O O Hf Hf Hf Hf O O O O O P O P P P O O O O O O O O O O O O O P P O O O P P O", "tags": "1001111100110100100000001010110110011001000101000001100100111100111110012212212222211111122211212111212122211212122211221122112121112212122211111111111111111111111111111111", "positions_angstrom": [[5.799, 5.192, 9.672], [6.033, 1.217, 6.159], [3.886, 8.082, 8.475], [3.47, 4.77, 11.519], [1.247, 1.269, 11.777], [0.219, 6.631, 11.759], [10.274, 0.286, 9.724], [7.15, 4.375, 9.807], [4.447, 2.524, 7.886], [1.002, 2.716, 5.122], [2.911, 3.367, 12.114], [7.467, 1.969, 10.792], [8.086, 0.843, 7.845], [1.446, 7.667, 9.604], [3.244, 1.565, 8.415], [6.092, 9.52, 7.691], [2.269, 5.4, 10.636], [9.304, 9.105, 7.894], [6.905, 5.936, 5.888], [1.547, 9.244, 5.726], [5.449, 5.414, 8.138], [9.769, 4.477, 8.355], [0.288, 3.91, 7.255], [2.596, 6.413, 5.849], [6.418, -0.008, 12.227], [10.462, 9.365, 5.447], [7.884, 9.977, 10.076], [6.982, 0.121, 6.861], [4.024, 5.904, 12.507], [4.63, 4.432, 10.442], [2.14, 1.703, 5.737], [8.115, 7.335, 11.84], [4.003, 7.48, 13.078], [4.805, 9.402, 8.662], [7.857, 9.764, 5.793], [9.214, 3.185, 9.144], [2.311, 7.496, 13.05], [8.753, 5.523, 7.665], [1.642, 5.239, 5.251], [2.718, 1.898, 11.447], [5.622, 3.816, 5.986], [9.032, 7.354, 5.83], [8.516, 5.862, 6.101], [7.699, 0.468, 11.369], [4.952, 2.414, 6.335], [0.085, 0.229, 11.35], [9.152, 8.893, 6.259], [4.192, 6.049, 5.83], [2.104, 0.169, 5.185], [2.278, 7.878, 5.144], [9.487, 4.816, 5.24], [2.73, 2.044, 9.835], [0.593, 9.26, 11.848], [5.515, 5.344, 6.502], [2.284, 7.912, 8.226], [5.106, 9.583, 10.232], [2.138, 6.531, 7.404], [2.01, 1.713, 7.373], [8.927, 10.34, 8.881], [0.863, 7.905, 12.641], [0.993, 6.266, 10.304], [8.208, 3.333, 10.414], [3.814, 0.082, 8.253], [1.738, 9.137, 7.33], [10.454, 5.433, 9.464], [9.163, 0.507, 12.095], [6.063, 6.707, 10.352], [3.98, 0.973, 11.808], [4.885, 10.137, 11.75], [0.465, 4.179, 5.665], [3.65, 2.209, 5.388], [4.217, 7.366, 14.758], [6.692, 9.554, 24.511], [1.444, 2.543, 24.528], [6.978, 0.804, 20.441], [1.444, 9.547, 24.516], [3.887, 6.04, 24.577], [1.385, 7.599, 20.397], [5.316, 2.543, 23.037], [9.131, 2.547, 24.574], [6.691, 2.55, 24.504], [0.071, 9.548, 23.044], [9.133, 6.05, 24.568], [8.488, -0.189, 19.765], [6.027, 1.453, 18.653], [5.633, 9.875, 20.653], [8.2, 4.98, 14.517], [4.152, 2.354, 19.167], [4.197, 6.148, 19.111], [1.444, 6.05, 24.527], [3.887, 2.538, 24.572], [0.073, 2.549, 23.053], [1.058, 4.263, 20.452], [8.617, 0.161, 16.902], [9.456, 4.298, 22.759], [8.837, 5.543, 12.72], [1.48, 7.795, 22.564], [0.661, 9.558, 20.887], [5.227, 1.591, 15.922], [3.337, 0.514, 19.788], [6.728, 7.797, 22.559], [9.654, 9.395, 18.444], [9.455, 7.799, 22.753], [0.233, 6.04, 21.011], [1.483, 4.3, 22.571], [7.986, 7.798, 24.141], [2.736, 0.79, 24.15], [6.989, 1.732, 16.8], [2.369, 5.656, 19.666], [6.73, 4.305, 22.555], [1.389, 0.875, 20.352], [3.887, 9.54, 24.575], [6.279, 7.527, 16.211], [9.133, 9.548, 24.567], [7.983, 0.798, 24.138], [6.727, 0.798, 22.553], [0.771, 0.301, 18.417], [5.304, 5.936, 20.832], [9.455, 0.801, 22.754], [4.2, 0.791, 22.753], [8.049, 8.087, 17.89], [3.324, 7.998, 19.725], [4.205, 4.294, 22.762], [2.736, 7.79, 24.15], [3.27, 9.616, 17.369], [4.418, 9.49, 18.988], [7.983, 4.298, 24.142], [1.98, 0.328, 16.612], [5.318, 9.544, 23.042], [0.229, 2.412, 20.981], [3.231, 2.019, 17.325], [0.198, 7.849, 18.944], [1.48, 0.802, 22.565], [4.204, 7.792, 22.759], [4.931, 4.222, 18.965], [6.693, 6.049, 24.52], [8.239, 1.611, 15.044], [0.074, 6.048, 23.05], [5.322, 6.044, 23.047], [2.739, 4.291, 24.155], [6.386, 4.3, 20.46], [0.165, 1.257, 15.874], [6.078, 9.677, 17.524], [2.471, 2.867, 20.01], [3.811, 3.705, 15.463], [7.729, 4.811, 19.027], [0.077, 8.887, 15.115], [4.297, 6.178, 16.968], [9.298, 0.71, 15.609], [8.665, 3.574, 19.036], [6.824, 4.229, 14.835], [6.381, 3.312, 13.796], [4.028, 9.071, 12.592], [-0.102, 7.777, 14.009], [8.504, 2.611, 17.889], [1.452, 9.498, 15.01], [6.89, 5.366, 12.261], [2.921, 1.3, 15.069], [9.476, -0.556, 14.638], [5.688, 7.619, 18.666], [6.881, 3.717, 16.275], [5.45, 2.52, 20.906], [5.806, 5.518, 14.939], [8.072, 2.832, 20.31], [5.075, 6.584, 15.751], [3.844, 2.288, 15.804], [-0.243, 8.481, 16.503], [5.788, 7.582, 12.735], [-0.4, 4.055, 19.072], [6.606, 8.254, 17.595], [6.668, 6.812, 11.793], [9.072, 3.978, 11.64]]}, "run_times": ["melt and quench of 2 cells with the learned potential PET-MAD, 64 runs (172 atoms): 2,562 to 6,478 s each on 4 vCPUs (AMD EPYC, Intel Xeon).", "r²SCAN relaxation, 127 runs (172 atoms): 106 to 929 s each on 16 vCPUs (AMD EPYC, Intel Xeon).", "HSE06 single point, 4 runs (172 atoms): 365 to 768 s each on 16 vCPUs (AMD EPYC, Intel Xeon)."]}